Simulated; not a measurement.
{"formula": "Ta3N5", "space_group": "Cmcm", "property": "core-level binding energy in X-ray photoemission", "of": {"line": "Ta 4f7/2"}, "method": {"name": "HSE06 without the valence electrons' spin–orbit coupling, with a core electron taken out of one atom in a supercell of 80 atoms, and the valence electrons relaxed (ΔSCF)", "program": "dft", "known_error": "In our tests without moments, this calculation in HSE06 put 15 measured lines of elements past Ti too low by 0.4 to 2.8 eV, so only differences between one element's crystals should be set against measurements."}, "notes": ["The hole leaves the supercell charged. The DFT code adds 0.22 eV for its periodic images, with the electrons' permittivity of 9.1 to 9.6 that it gives in r²SCAN.", "Counted from the valence band's top, an energy tells as much of that top as of the atom's charge, and a spectrum that is counted from the Fermi level would lie higher.", "By the DFT code's own estimate, its PAW data for the atom with the hole could move these energies by up to 0.25 eV.", "The sites of Ta are numbered as the structure lists them, and a value without a site is the mean over its atoms.", "The energies are the calculation's own, with no measured line to set their scale. In the supercell, the DFT code's search for a lower state of the electrons was off. Satellites, vibrations and surfaces are left out.", "The remaining notes are on the crystal's structure and ground state.", "The gap in r²SCAN is typically 20 to 30% too narrow, by our tests."], "structure": {"cell": {"a": 3.873, "b": 10.26, "c": 10.296}, "sites": [["Ta", "4c", 0, 0.1968, 0.25], ["Ta", "8f", 0, 0.1334, 0.56], ["N", "4c", 0, 0.7631, 0.25], ["N", "8f", 0, 0.047, 0.1188], ["N", "8f", 0, 0.3079, 0.0741]], "relaxed_in": "r²SCAN", "starting_structure": "a measured one from the Crystallography Open Database"}, "values": {"binding_energy_from_the_valence_band_top_eV": 23.16, "binding_energy_from_the_valence_band_top_by_site_eV": {"Ta1": 23.28, "Ta2": 23.1}, "counted_from": "the valence band's top"}, "ground_state": {"method": "r²SCAN", "program": "dft", "energy_above_hull_meV_per_atom": 0, "magnetic_order": "none"}, "notes_on_the_results": {"notes": ["The same calculation in plain r²SCAN gives a mean of 24.03 eV. Part of that difference is the core's own, and alike in all of the element's crystals.", "The energies include +0.07 eV, by which a finer search of the k-points moves their zero in the ground state's own functional."]}, "run_times": {"this_property": ["HSE06 single point (16 atoms, 40 k-points): 17 s on 16 vCPUs (AMD EPYC).", "r²SCAN DFPT permittivity and Born charges with their ground state (16 atoms, 80 k-points, further k-points of its own for the field's response): 31 s on 16 vCPUs (AMD EPYC).", "pydefect, image-charge correction: 2 s on 4 vCPUs (AMD EPYC).", "HSE06 ΔSCF core-level binding energy from a ground state and a spin-polarised core-hole run, 2 runs (80 atoms, 8 k-points): 27 to 36 min each on 32 vCPUs (AMD EPYC).", "r²SCAN single point (16 atoms, 40 k-points): 7 s on 4 vCPUs (AMD EPYC).", "r²SCAN ΔSCF core-level binding energy from a ground state and a spin-polarised core-hole run, 2 runs (80 atoms, 8 k-points): 75 to 89 s each on 16 vCPUs (AMD EPYC).", "Together these used 35 vCPU-hours."]}}